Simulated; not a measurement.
{"formula": "CrF5", "space_group": "P2_12_12_1", "property": "band gap", "method": {"name": "HSE06, without phonons or spin–orbit coupling", "program": "dft", "known_error": "In our tests on 44 magnetic insulators of 3d metals, HSE06 missed the measured gap, mostly an edge of absorption, by 0.7 eV on average, and was usually too wide."}, "notes": ["Excitations within a partly filled d shell can absorb light far below this gap.", "Coordinates of k are in the reciprocal axes of the conventional cell.", "The remaining notes are on the crystal's structure and ground state.", "r²SCAN+U+rVV10 can choose the wrong magnetic order, or give one to a crystal that really has none."], "values": {"band_gap_eV": 3.15, "gap_type": "indirect, but nearly direct", "valence_top_at": "zone-boundary point k = (0.5, 0, 0.5)", "conduction_bottom_at": "Γ", "least_direct_gap_eV": 3.17, "least_direct_gap_at": "zone-boundary point k = (0.5, 0, 0.5)", "sizes_of_the_largest_moments_within_atomic_spheres_μB": {"Cr": 0.84}}, "structure": {"cell": {"a": 5.052, "b": 5.097, "c": 12.605}, "sites": [["Cr", "4a", 0.2071, 0.1402, 0.4021], ["F", "4a", 0.0208, 0.347, 0.5095], ["F", "4a", 0.0725, 0.631, 0.1744], ["F", "4a", 0.1155, 0.0365, 0.8119], ["F", "4a", 0.1235, 0.8845, 0.4817], ["F", "4a", 0.1943, 0.558, 0.862]], "relaxed_in": "r²SCAN+U+rVV10 (U = 1 eV on Cr)", "starting_structure": "a guess, made by putting other elements into another crystal's structure, and relaxing or resizing it with learned potentials"}, "ground_state": {"method": "r²SCAN+U+rVV10", "program": "dft", "energy_above_hull_meV_per_atom": 9, "band_gap_eV": 1.12, "magnetic_order": "antiferromagnetic"}, "notes_on_the_results": {"notes": ["The remaining notes are on the crystal's structure and ground state.", "The crystal lies 9 meV per atom above another structure of this formula, one from the Materials Project in space group Pbcm."]}, "run_times": {"this_property": ["HSE06 single point with band energies (24 atoms, 24 k-points, bands at 4 k-points, spin-polarised): 81 s on 16 vCPUs (AMD EPYC)."]}}